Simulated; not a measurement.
{"formula": "LiCa2Pt4Si3", "space_group": "P-4m2", "property": "relaxed structure and formation energy", "method": {"name": "r²SCAN", "program": "our DFT code", "known_error": "On alloys and other crystals with few anions or none in our tests, it missed measured formation enthalpies by 0.05 eV per atom and volumes by 1.5% on average. Its competing phases and elements may have used any of our builds. Put on one zero, their energies agreed within 0.13 meV per atom in nine of ten, but about one magnetic run in fifty ended in another state."}, "notes": ["A learned potential took the relaxation's first steps, and DFT finished it. No distortion of lower symmetry was looked for, except any that an order of spins or orbitals brings, so the crystal may be unstable against one.", "The values with spin–orbit coupling rest on a further run, with no atom moved. All the others leave it out. In our tests on six compounds, our DFT code and VASP differed by 0.01 eV per atom on average in the coupling's effect on the formation energy.", "The hull is built from a list of measured and predicted phases of these elements, in the same method. Most of those were relaxed by a learned potential and then loosely by DFT, which in a few left the potential's cell as it was.", "In our tests the cohesive energies of 22 transition metals missed by 0.4 eV per atom on average, and a compound carries its elements' errors in proportion.", "The states at the Fermi level are averaged over about 0.1 eV.", "A label such as Pt1 counts that element's sites, in the structure's order.", "The formation energy is relative to bcc Li, fcc Ca, fcc Pt and diamond Si.", "Our list of phases has no other structure of this formula, so none was compared."], "values": {"formation_energy_eV_per_atom": -1.01, "energy_above_hull_meV_per_atom": 0, "cohesive_energy_eV_per_atom": 5.26, "band_gap_eV": 0.0, "states_at_fermi_level_per_eV_per_atom": 0.5, "unenhanced_sommerfeld_coefficient_mJ_per_K2_per_mol_of_atoms": 1.18, "density_g_per_cm3": 9.13, "volume_Å3_per_atom": 17.32, "magnetic_order": "none", "formation_energy_with_spin_orbit_eV_per_atom": -0.989, "band_gap_with_spin_orbit_eV": 0.0, "states_at_fermi_level_with_spin_orbit_per_eV_per_atom": 0.52, "dimensions_of_bonding": 3, "is_polar": false, "nearest_neighbours_Å": {"Pt–Si": 2.36, "Li–Pt": 2.47, "Ca–Pt": 3.14}, "neighbours": {"Li": "4 Pt at 2.47 Å, 4 Si at 2.94 Å and 4 Ca at 3.21 Å [distorted cuboctahedron]", "Ca": "8 Pt (4 at 3.14 and 4 at 3.30 Å), 6 Si (4 at 3.19 and 2 at 3.21 Å) and 2 Li at 3.21 Å", "Pt1 and Pt2": "4 Si at 2.46 Å, 4 Pt at 2.94 Å and 4 Ca at 3.30 Å", "Pt3": "3 Si (1 at 2.36 and 2 at 2.47 Å), 2 Li at 2.47 Å and 4 Ca at 3.14 Å", "Si1": "4 Pt at 2.47 Å, 4 Li at 2.94 Å and 4 Ca at 3.21 Å [distorted cuboctahedron]", "Si2": "5 Pt (1 at 2.36 and 4 at 2.46 Å) and 4 Ca at 3.19 Å"}, "shortest_distances_of_other_pairs_Å": {"Si–Si": 3.94}, "lowest_mixture_of_other_formulas": [{"formula": "CaPt2Si", "space_group": "Cmcm", "share_of_atoms": 0.4, "formation_energy_eV_per_atom": -1.082, "structure_is_from": "our own calculations"}, {"formula": "CaPtSi", "space_group": "P2_13", "share_of_atoms": 0.3, "formation_energy_eV_per_atom": -1.071, "structure_is_from": "the Materials Project"}, {"formula": "LiPtSi", "space_group": "Pnma", "share_of_atoms": 0.3, "formation_energy_eV_per_atom": -0.801, "structure_is_from": "OQMD"}], "energy_above_that_mixture_meV_per_atom": -16}, "structure": {"cell": {"a": 4.157, "c": 10.022}, "sites": [["Li", "1a", 0, 0, 0], ["Ca", "2g", 0, 0.5, 0.2443], ["Pt", "1c", 0.5, 0.5, 0.5], ["Pt", "1d", 0, 0, 0.5], ["Pt", "2g", 0, 0.5, 0.8666], ["Si", "1b", 0.5, 0.5, 0], ["Si", "2g", 0, 0.5, 0.6311]], "relaxed_in": "r²SCAN", "before_relaxation": {"source": "a calculated one from the Alexandria database", "space_group": "P-4m2", "cell": {"a": 4.182, "c": 10.086}, "sites": [["Li", "1a", 0, 0, 0], ["Ca", "2g", 0, 0.5, 0.2439], ["Pt", "1c", 0.5, 0.5, 0.5], ["Pt", "1d", 0, 0, 0.5], ["Pt", "2g", 0, 0.5, 0.8669], ["Si", "1b", 0.5, 0.5, 0], ["Si", "2g", 0, 0.5, 0.632]]}}, "notes_on_the_results": {"notes": ["The relaxed crystal is itself among the listed phases, one from Alexandria.", "No lower state came from starting with parallel or opposed spins."]}, "run_times": {"relaxation_and_ground_state": ["The learned potential PET-MAD, first guess at the structure, which DFT may not use (10 atoms): 12 s on 4 vCPUs (AMD EPYC).", "Our DFT code, r²SCAN single point, 10 runs: from 12 s (10 atoms, 196 k-points, light settings) to 64 s (20 atoms, 98 k-points, spin-polarised, light settings) on 4 vCPUs (Intel Xeon), summing to 4.0 min.", "Our DFT code, r²SCAN single point, 2 runs (20 atoms, spin-polarised, light settings): 27 s (128 k-points) and 31 s (108 k-points) on 16 vCPUs (Intel Xeon).", "Our DFT code, r²SCAN relaxation, 2 runs (10 atoms): 15 s (256 k-points, 7 steps) and 20 s (486 k-points, 5 steps) on 16 vCPUs (Intel Xeon).", "Our DFT code, r²SCAN single point with band energies (10 atoms, 256 k-points, bands at 144 k-points): 22 s on 16 vCPUs (Intel Xeon).", "Our DFT code, r²SCAN single point with density of states (10 atoms, 147 k-points, 1,176-point k-mesh for the density of states): 23 s on 4 vCPUs (Intel Xeon).", "Our DFT code, r²SCAN+SOC single point with density of states (10 atoms, 147 k-points, 1,176-point k-mesh for the density of states): 28 s on 16 vCPUs (Intel Xeon).", "Together these used 57 vCPU-minutes."]}}